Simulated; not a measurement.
{"formula": "Sc5MgGa4", "space_group": "P4/mmm", "property": "relaxed structure and formation energy", "method": {"name": "r²SCAN", "program": "dft", "known_error": "On alloys and other crystals with few anions or none in our tests, it missed measured formation enthalpies by 0.05 eV per atom and volumes by 1.5% on average. Its competing phases and elements may have used any of our builds. Put on one zero, their energies agreed within 0.13 meV per atom in nine of ten, but about one magnetic run in fifty ended in another state."}, "notes": ["A learned potential took the relaxation's first steps, and DFT finished it. No distortion of lower symmetry was looked for, except any that an order of spins or orbitals brings, so the crystal may be unstable against one.", "The hull is built from a list of measured and predicted phases of these elements, in the same method. Most of those were relaxed by a learned potential and then loosely by DFT, which in a few left the potential's cell as it was.", "In our tests the cohesive energies of 22 transition metals missed by 0.4 eV per atom on average, and a compound carries its elements' errors in proportion.", "The states at the Fermi level are averaged over about 0.1 eV.", "A label such as Sc1 counts that element's sites, in the structure's order.", "The formation energy is relative to hcp Sc (ferromagnetic in r²SCAN, unlike the real metal; the moments lower that metal by about 40 meV per Sc atom), hcp Mg and α-Ga.", "Our list of phases has no other structure of this formula, so none was compared."], "structure": {"cell": {"a": 3.392, "c": 16.895}, "sites": [["Sc", "1a", 0, 0, 0], ["Sc", "2g", 0, 0, 0.1936], ["Sc", "2g", 0, 0, 0.3872], ["Mg", "1d", 0.5, 0.5, 0.5], ["Ga", "2h", 0.5, 0.5, 0.097], ["Ga", "2h", 0.5, 0.5, 0.2935]], "relaxed_in": "r²SCAN", "before_relaxation": {"source": "a calculated one from the Alexandria database", "space_group": "P4/mmm", "cell": {"a": 3.391, "c": 17.1}, "sites": [["Sc", "1a", 0, 0, 0], ["Sc", "2g", 0, 0, 0.194], ["Sc", "2g", 0, 0, 0.3873], ["Mg", "1d", 0.5, 0.5, 0.5], ["Ga", "2h", 0.5, 0.5, 0.0971], ["Ga", "2h", 0.5, 0.5, 0.2938]]}}, "values": {"formation_energy_eV_per_atom": -0.523, "energy_above_hull_meV_per_atom": 83, "cohesive_energy_eV_per_atom": 3.84, "band_gap_eV": 0.0, "states_at_fermi_level_per_eV_per_atom": 0.51, "unenhanced_sommerfeld_coefficient_mJ_per_K2_per_mol_of_atoms": 1.19, "density_g_per_cm3": 4.51, "volume_Å3_per_atom": 19.44, "magnetic_order": "none", "dimensions_of_bonding": 3, "is_polar": false, "nearest_neighbours_Å": {"Sc–Ga": 2.87, "Sc–Mg": 3.06}, "neighbours": {"Sc1": "8 Ga at 2.90 Å and 6 Sc (2 at 3.27 and 4 at 3.39 Å)", "Sc2": "8 Ga (4 at 2.90 and 4 at 2.93 Å) and 6 Sc (2 at 3.27 and 4 at 3.39 Å)", "Sc3": "4 Ga at 2.87 Å, 4 Mg at 3.06 Å and 5 Sc (1 at 3.27 and 4 at 3.39 Å)", "Mg": "8 Sc at 3.06 Å, 4 Mg at 3.39 Å and 2 Ga at 3.49 Å", "Ga1": "8 Sc at 2.90 Å and 6 Ga (1 at 3.28, 1 at 3.32 and 4 at 3.39 Å)", "Ga2": "8 Sc (4 at 2.87 and 4 at 2.93 Å), 5 Ga (1 at 3.32 and 4 at 3.39 Å) and 1 Mg at 3.49 Å"}, "lowest_mixture_of_other_formulas": [{"formula": "Sc3Ga2", "space_group": "I4/mcm", "share_of_atoms": 0.5, "formation_energy_eV_per_atom": -0.643, "structure_is_from": "the Materials Project"}, {"formula": "Sc2MgGa2", "space_group": "P4/mbm", "share_of_atoms": 0.5, "formation_energy_eV_per_atom": -0.57, "structure_is_from": "the Materials Project"}], "energy_above_that_mixture_meV_per_atom": 83}, "notes_on_the_results": {"notes": ["Weak moments appear on a coarse mesh of k-points, but not on the finest."]}, "run_times": {"relaxation_and_ground_state": ["The learned potential PET-MAD, first guess at the structure, which DFT may not use (10 atoms): 12 s on 4 vCPUs (AMD EPYC).", "r²SCAN single point, 6 runs (10 atoms): from 13 s (256 k-points, light settings) to 37 s (256 k-points, spin-polarised, light settings) on 4 vCPUs (AMD EPYC), summing to 2.1 min.", "r²SCAN single point, 6 runs (spin-polarised): from 17 s (10 atoms, 484 k-points) to 66 s (20 atoms, 128 k-points, light settings) on 16 vCPUs (AMD EPYC), summing to 3.6 min.", "r²SCAN relaxation (10 atoms, 256 k-points, spin-polarised, 5 steps): 25 s on 16 vCPUs (AMD EPYC).", "r²SCAN single point with band energies (10 atoms, 256 k-points, bands at 141 k-points): 13 s on 16 vCPUs (AMD EPYC).", "Together these used 77 vCPU-minutes."]}}